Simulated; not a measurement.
{"formula": "RuIrZn", "space_group": "I4mm", "property": "plasma frequency and Fermi velocity", "method": {"name": "r²SCAN", "program": "The DFT code and BoltzTraP2 26.3.1", "known_error": "In our tests on 28 metals, its plasma frequencies missed the measured ones by 13% in the median and were mostly too high, most of all in the magnets Fe and FeSn, at 1.7 and 2.6 times the measured."}, "notes": ["BoltzTraP2 interpolated the bands from 387 irreducible k-points. The sums over the Fermi surface are at 300 K, without spin–orbit coupling. The plasma frequency is Drude's, unscreened. All electrons are taken to have one mean free path λ, which isn't calculated. Correlations that make electrons heavier are left out."], "structure": {"cell": {"a": 2.72, "c": 11.268}, "sites": [["Ru", "2a", 0, 0, 0], ["Ir", "2a", 0, 0, 0.3459], ["Zn", "2a", 0, 0, 0.6726]], "relaxed_in": "r²SCAN", "starting_structure": "a calculated one from the Alexandria database"}, "values": {"plasma_frequency_eV": 4.97, "rms_fermi_velocity_1e5_m_per_s": 4.32, "resistivity_times_mean_free_path_1e-16_ohm_m2": 9.86, "lowest_plasma_frequency_eV": 4.1, "highest_plasma_frequency_eV": 5.36, "resistivity_times_mean_free_path_along_best_axis_1e-16_ohm_m2": 8.45, "resistivity_times_mean_free_path_along_worst_axis_1e-16_ohm_m2": 14.8}, "ground_state": {"method": "r²SCAN", "program": "dft", "energy_above_hull_meV_per_atom": 88, "magnetic_order": "none"}, "notes_on_the_results": {"notes": ["The plasma frequency is 5.36 eV in the ab plane and 4.10 along c, with a root mean square of 4.97. On their own k-mesh, these sums have 0.70 states per eV and atom at the Fermi level.", "The resistivity times λ is 8.45 × 10⁻¹⁶ Ω m² in the ab plane and 14.8 along c, with a harmonic mean of 9.86."]}, "run_times": {"this_property": ["r²SCAN single point with band energies, 3 runs (3 atoms, 1,125 k-points): from 10 s (bands at 387 k-points) to 15 s (bands at 320 k-points) on 4 vCPUs, summing to 38 s.", "BoltzTraP2, band interpolation and Boltzmann transport, 2 runs (3 atoms, 5 bands): 9 s (161 irreducible k-points) and 9 s (387 irreducible k-points) on 4 vCPUs.", "Together these used 3.7 vCPU-minutes."]}}